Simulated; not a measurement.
{"formula": "NiRh2Pd2", "space_group": "P-3m1", "property": "orbital make-up of the electronic states", "method": {"name": "r²SCAN, with Löwdin's projections of the states", "program": "our DFT code", "known_error": "In our tests on 61 crystals, our DFT code and VASP agreed within 0.05 eV on a centre and 1 point on a share nine times in ten, but another choice of orbitals often changes a share by 10 to 60% of itself, and typically moves a centre by 0.1 eV, or by 0.3 for an early metal's d and 0.7 for a metal's p."}, "notes": ["Our DFT code projects the states on free atoms' orbitals, made orthogonal by Löwdin's method, and our own script averages over energy, so counts and shares are approximate.", "A shell's centre is the mean energy of the middle 80% of its filled states, over all its element's atoms, and its marks are the means around their 10% and 90% points. Its count includes its share of the bonds, so a formally empty shell has one too.", "Energies are from the Fermi level, and states are counted down to −12 eV. A shell may have gaps between its marks, so its centre is a mean and needn't be a level. Weight in a distant band can pull a mark far out, and the centre too.", "Densities of states are of both spins, and are converged to about 5%, except beside narrow peaks and in dips. Those at the Fermi level are averaged over about 0.1 eV, so beside a steep edge they take in its tail.", "The rest of the states lies in shells that aren't named, such as most elements' outer s, or in no orbital, as between the atoms. Most metals' empty p shells aren't projected on, so their neighbours' counts and shares take in part of that weight.", "The remaining notes are on the crystal's structure and ground state.", "r²SCAN can give a metal moments that are too large, or that the real one lacks, and can choose the wrong order."], "caution": "The crystal's structure or ground state is in some doubt; see the notes after the results.", "structure": {"cell": {"a": 2.713, "c": 10.888}, "sites": [["Ni", "1a", 0, 0, 0], ["Rh", "2d", "1/3", "2/3", 0.4011], ["Pd", "2d", "1/3", "2/3", 0.8099]], "relaxed_in": "r²SCAN", "starting_structure": "a calculated one from the Alexandria database"}, "values": {"filled_shells": {"Ni 3d": {"electrons_per_atom": 8.7, "centre_eV": -2.32, "lower_mark_eV": -4.3, "upper_mark_eV": -0.9}, "Rh 4d": {"electrons_per_atom": 8.1, "centre_eV": -2.9, "lower_mark_eV": -5.3, "upper_mark_eV": -0.6}, "Pd 4d": {"electrons_per_atom": 9.3, "centre_eV": -3.1, "lower_mark_eV": -5.2, "upper_mark_eV": -0.9}}, "states_at_the_fermi_level_per_eV_per_atom": 1.1, "mean_states_per_eV_per_atom_in_ranges_from_the_fermi_level": {"−1.5 to 0 eV": 1.4, "−0.3 to 0 eV": 1.07, "0 to 0.3 eV": 1.13, "0 to 1.5 eV": 0.76}, "shares_at_the_fermi_level_percent": {"Rh 4d": 61, "Pd 4d": 21, "Ni 3d": 11, "the rest": 7}, "states_at_the_fermi_level_per_eV_per_atom_of_its_element": {"Ni 3d": 0.59, "Rh 4d": 1.67, "Pd 4d": 0.59}}, "ground_state": {"method": "r²SCAN", "program": "our DFT code", "energy_above_hull_meV_per_atom": 79, "magnetic_order": "ferromagnetic", "kind_of_order_is_decided_in_this_method": false}, "notes_on_the_results": {"notes": ["Within 1.5 eV of the Fermi level the density of states, per eV and atom and averaged over about 0.1 eV, is highest (1.83) at the lower end of that range. Within 1.5 eV of the Fermi level it is lowest (0.29) at the upper end of that range.", "The remaining notes are on the crystal's structure and ground state.", "The magnetic order is undecided, since the lowest states are too close to rank with confidence.", "The ground state leaves out spin–orbit coupling, which is strong on Rh, and can change or remove the moments, and with them the order and any gap."]}, "run_times": {"this_property": ["Our DFT code, r²SCAN single point with density of states, 2 runs (5 atoms, 4,704-point k-mesh for the density of states, spin-polarised): 15 s (900 k-points) and 45 s (2,645 k-points) on 16 vCPUs."]}}